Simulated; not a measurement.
{"formula": "Sc6RuCu", "space_group": "I4/mmm", "property": "electric field gradients and quadrupole couplings", "method": {"name": "r²SCAN", "program": "dft", "known_error": "In our tests on 74 crystals, none a known magnet or with a U, 83 quadrupole couplings lay typically 10% from the measured ones, but small ones can be far off, and in four salts with nearly degenerate d orbitals Fe's Mössbauer splittings were mostly 1.6 to 3 times too large."}, "notes": ["The gradients are for atoms at rest. Vzz is the tensor's principal value of largest size. A coupling is the size of eQVzz/h, for the isotope's tabulated quadrupole moment Q (Stone, IAEA, INDC(NDS)-0833, 2021). A site's number counts its element's sites in the structure's order.", "The gradients are those of the magnetic state, whose order, uneven filling of the orbitals or slight distortion can give a site a gradient or an asymmetry that the structure's symmetry forbids. Where it makes a site's atoms differ, the largest is given. An NQR line leaves out the hyperfine field of that order, which would split it.", "The remaining notes are on the crystal's structure and ground state.", "r²SCAN can give a metal moments that are too large, or that the real one lacks, and can choose the wrong order."], "caution": "Some of these results are doubtful; see the notes after them.", "values": {"sites": {"Sc1": {"Vzz_1e21_V_per_m2": 0.44, "asymmetry": 0.0, "isotope": "45Sc", "quadrupole_coupling_size_MHz": 2.35, "highest_NQR_line_MHz": 0.504}, "Sc2": {"Vzz_1e21_V_per_m2": -1.13, "asymmetry": 0.25, "isotope": "45Sc", "quadrupole_coupling_size_MHz": 6.03, "highest_NQR_line_MHz": 1.28}, "Ru": {"Vzz_1e21_V_per_m2": -3.51, "asymmetry": 0.0, "isotope": "101Ru", "quadrupole_coupling_size_MHz": 39.1, "highest_NQR_line_MHz": 11.7}, "Cu": {"Vzz_1e21_V_per_m2": 0.46, "asymmetry": 0.0, "Vzz_axis": "along c", "isotope": "63Cu", "quadrupole_coupling_size_MHz": 2.42, "highest_NQR_line_MHz": 1.21}}}, "structure": {"cell": {"a": 4.615, "c": 15.734}, "sites": [["Sc", "4e", 0, 0, 0.2472], ["Sc", "8g", 0, 0.5, 0.0983], ["Ru", "2a", 0, 0, 0], ["Cu", "2b", 0, 0, 0.5]], "relaxed_in": "r²SCAN", "starting_structure": "a calculated one from the Alexandria database"}, "ground_state": {"method": "r²SCAN", "program": "dft", "energy_above_hull_meV_per_atom": 70, "magnetic_order": "antiferromagnetic"}, "notes_on_the_results": {"notes": ["By Löwdin's projections, Cu's d orbitals hold 9.69 electrons, and dxy + dx²−y² − (dxz + dyz)/2 − dz² is 0.00, with z along the axis of Vzz. These counts move charge from anions to cations, so they compare only between sites with like neighbours, and to about 0.03 electron. A positive imbalance makes Vzz more positive, but uneven p orbitals, which aren't counted, often outweigh it.", "At Sc1, Sc2 and Ru, a coarser mesh of k-points may change the gradient by up to a quarter, or by 0.04 × 10²¹ V/m² where it is small."]}, "run_times": {"this_property": ["r²SCAN single point with electric field gradients, 2 runs (16 atoms, spin-polarised): 26 s (256 k-points) and 53 s (588 k-points) on 16 vCPUs (AMD EPYC).", "r²SCAN single point (16 atoms, 288 k-points, spin-polarised): 33 s on 16 vCPUs (AMD EPYC).", "Together these used 30 vCPU-minutes."]}}